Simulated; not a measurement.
{"formula": "HfMnGe", "space_group": "I4/mmm", "property": "Bader charges", "method": {"name": "r²SCAN, with Bader's analysis of the density", "program": "our DFT code", "known_error": "In our tests on over 100 crystals, our DFT code's and VASP's mean charges of an element differed by 0.01 e in the median, and by about 0.3 e at most, in perchlorates, where our DFT code's match a calculation with all the electrons."}, "notes": ["A Bader charge is not an oxidation state: in a salt it's usually smaller, and in an alloy it also counts how the atoms share the space.", "Our own script averages the atoms' charges, and gives any maximum of the density on a bond between two like atoms of a non-metal or metalloid to those atoms.", "Electrons between the atoms, as in an electride, count as an atom's unless the density has a maximum there.", "The values leave out spin–orbit coupling.", "The remaining notes are on the crystal's structure and ground state.", "r²SCAN can give a metal moments that are too large, or that the real one lacks, and can choose the wrong order.", "r²SCAN's large moments on Mn made several metals' volumes over 5% too large in our tests."], "values": {"mean_charges_e": {"Hf": 1.42, "Mn": 0.22, "Ge": -1.64}, "mean_basin_volumes_Å3": {"Hf": 15.3, "Mn": 13.3, "Ge": 21.7}}, "structure": {"cell": {"a": 3.798, "c": 13.96}, "sites": [["Hf", "4e", 0, 0, 0.173], ["Mn", "4c", 0, 0.5, 0], ["Ge", "4e", 0, 0, 0.371]], "relaxed_in": "r²SCAN", "starting_structure": "a calculated one from the Alexandria database"}, "ground_state": {"method": "r²SCAN", "program": "our DFT code", "energy_above_hull_meV_per_atom": 57, "magnetic_order": "antiferromagnetic"}, "notes_on_the_results": {"notes": ["The remaining notes are on the crystal's structure and ground state.", "The crystal lies 57 meV per atom above another structure of this formula, one from the Materials Project in space group P-62m."]}, "run_times": {"this_property": ["Our DFT code, r²SCAN single point with Bader charges (6 atoms, 1,024 k-points, spin-polarised): 32 s on 16 vCPUs (Intel Xeon)."]}}